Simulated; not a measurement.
{"material": "ZrO2 with In on 12.5% of the cation sites and Ta on 12.5% of the cation sites, stress-free", "wanted": "its permittivity, stiffness and piezoelectric constants", "series": ["Fluorite oxides with 4 In on cation sites and 4 Ta on cation sites, in a cell of 32 formula units, stress-free: the host changes", "ZrO2 with 4 X on cation sites and 4 Ta on cation sites, in a cell of 32 formula units, stress-free: the element X changes", "ZrO2 with n In on cation sites and n Ta on cation sites, in a cell of 32 formula units, stress-free: the number n changes"], "method": "Plane-wave PAW DFT in our DFT code, at 0 K, in a neutral periodic cell of 32 formula units, Zr24In4Ta4O64, with a smooth cutoff centred at 570 eV (510 in HSE06). Structures were searched with the learned potential PET-MAD, and relaxed on the forces of r²SCAN+rVV10. The cations are in one fixed quasi-random arrangement. The search for the tetragonal phase leans against forms in which Hf and Zr lose their eighth bond, so such a form can lie lower. The cell's edges are relaxed and its angles held, but for the monoclinic one. Values in r²SCAN, PBEsol, LDA and HSE06 are each relaxed again in that functional, on its own lattice. Gaps are between the last filled and the first empty level on four k-points that include Γ, after a search for lower electronic states. Optical permittivities and Born charges are by perturbation theory, on k-points that our DFT code refines. The ions' harmonic response, the stiffness and the Berry phases are by finite differences on the k-point (¼, ¼, ¼), and in HSE06 on those four points.", "definitions": "Permittivities are relative and at fixed strain, stiffnesses are at fixed field, and piezoelectric constants are the proper ones. All are those of one domain, with no part from moving walls, hopping defects or a change of phase. Axes 1, 2 and 3 are x, y and z, which lie along or near each cell's a, b and c. In the polar phase a is the long axis, and c points along the polarisation as counted from the fluorite structure. The tetragonal phase has a cell like the fluorite's, and its fourfold axis is that of its largest shift, which is usually a. d33f is along c, with the plane across it clamped. A mean is a third of the trace. The effective polar frequency is that at which one vibration with all the Born charges' strength would give the ions' part of the permittivity. The shifts are means along axis 3, for a field or a strain along it, and linearity is tested only there. Coordinations are Hoppe's effective ones.", "known_errors": ["Mean errors of r²SCAN+rVV10 against measurements at room temperature, with marks that were set beforehand: monoclinic and polar fluorites' static permittivity, 17% on 4 values (mark 25%); bulk yttria-stabilised zirconia's static permittivity, 21% on 4 values (mark 20%) and 44% on 1 change with doping, which misses; doped tetragonal and cubic films' static permittivity, 41% on 6 values (mark 25%), which misses; yttria-stabilised zirconia's optical permittivity, 9% on 1 value (mark 10%).", "For HfO2 and its alloys alone, the sizes were off by these amounts: static permittivity −31 to +145% (8 values).", "For ZrO2 and its alloys alone, the sizes were off by these amounts: static permittivity −11 to +27% (6 values); optical permittivity +9% (1 value).", "Laboratories differ by up to about half on these permittivities. Stiffnesses, piezoelectric constants, strained films and uncompensated vacancies weren't checked against measurements.", "Against denser k-meshes, in one or two doped cells, the semilocal permittivities, stiffnesses and e33 moved by 0.2% at most, and the shears' e by under 2%, but the one k-point splits tetragonal HfO2's two equal principal values by up to 6%.", "In 16 polar cells VASP, along our DFT code's patterns of shifts, differed on average by 2.9% in the ions' part of ε33, 3.7% in e33 and 0.6% in C33.", "In 3 doped hafnias, the standard deviation between two or three quasi-random arrangements was 0 to 2% in the monoclinic phase's mean static permittivity, 1 to 5% in the polar one's, 18 to 39% in the tetragonal one's and 7 to 43% in e33.", "In 5 doped zirconias, the standard deviation between two or three quasi-random arrangements was 0 to 1% in the monoclinic phase's mean static permittivity, 1 to 10% in the polar one's, 2 to 7% in the tetragonal one's and 3 to 32% in e33."], "doubts": ["Some of these results are doubtful; see the notes after them."], "phases": {"polar orthorhombic (Pca2₁)": {"mean_static_permittivity": {"r²SCAN+rVV10": 25.2, "r²SCAN": 26.3, "PBEsol": 26.7, "LDA": 24.7, "HSE06": 25.6}, "static_permittivity_11_22_33": {"r²SCAN+rVV10": [21.6, 27.1, 26.8], "r²SCAN": [21.9, 28.7, 28.2], "PBEsol": [23.0, 29.3, 27.7], "LDA": [21.7, 27.0, 25.6], "HSE06": [21.0, 28.1, 27.6]}, "mean_optical_permittivity": {"r²SCAN+rVV10": 5.07, "r²SCAN": 5.04, "PBEsol": 5.55, "LDA": 5.54, "HSE06": 4.69}, "e33_C_per_m2": {"r²SCAN+rVV10": -1.83, "r²SCAN": -1.8, "PBEsol": -1.73, "LDA": -1.87, "HSE06": -1.83}, "e31_C_per_m2": {"r²SCAN+rVV10": -2.45, "r²SCAN": -3.01, "PBEsol": -2.37, "LDA": -1.84, "HSE06": -3.28}, "e32_C_per_m2": {"r²SCAN+rVV10": -1.92, "r²SCAN": -2.02, "PBEsol": -1.81, "LDA": -1.68, "HSE06": -2.02}, "e15_C_per_m2": {"r²SCAN+rVV10": -0.35, "r²SCAN": -0.45, "PBEsol": -0.35, "LDA": -0.24, "HSE06": -0.51}, "e24_C_per_m2": {"r²SCAN+rVV10": 0.67, "r²SCAN": 0.64, "PBEsol": 0.71, "LDA": 0.72, "HSE06": 0.51}, "d33_pm_per_V": {"r²SCAN+rVV10": -2.9, "r²SCAN": -2.4, "PBEsol": -2.7, "LDA": -3.5, "HSE06": -2.5}, "d31_pm_per_V": {"r²SCAN+rVV10": -5.9, "r²SCAN": -9.5, "PBEsol": -6.0, "LDA": -3.2, "HSE06": -11.8}, "d32_pm_per_V": {"r²SCAN+rVV10": -2.2, "r²SCAN": -1.9, "PBEsol": -2.0, "LDA": -1.9, "HSE06": -1.4}, "d15_pm_per_V": {"r²SCAN+rVV10": -4.3, "r²SCAN": -6.1, "PBEsol": -4.6, "LDA": -2.9, "HSE06": -7.3}, "d24_pm_per_V": {"r²SCAN+rVV10": 7.9, "r²SCAN": 7.8, "PBEsol": 9.1, "LDA": 8.6, "HSE06": 6.1}, "d33f_pm_per_V": {"r²SCAN+rVV10": -5.11, "r²SCAN": -5.01, "PBEsol": -5.01, "LDA": -5.23, "HSE06": -4.98}, "C11_C22_C33_GPa": {"r²SCAN+rVV10": [324, 373, 359], "r²SCAN": [279, 368, 360], "PBEsol": [311, 358, 346], "LDA": [362, 379, 358], "HSE06": [256, 378, 369]}, "C23_C13_C12_GPa": {"r²SCAN+rVV10": [123, 90, 128], "r²SCAN": [120, 74, 109], "PBEsol": [122, 91, 127], "LDA": [131, 112, 152], "HSE06": [121, 63, 100]}, "C44_C55_C66_GPa": {"r²SCAN+rVV10": [84, 81, 118], "r²SCAN": [82, 72, 111], "PBEsol": [78, 75, 111], "LDA": [84, 85, 122], "HSE06": [84, 68, 110]}, "Hill_bulk_and_shear_moduli_GPa": {"r²SCAN+rVV10": [192, 103], "r²SCAN": [176, 97], "PBEsol": [188, 96], "LDA": [209, 103], "HSE06": [170, 97]}, "gap_eV": {"r²SCAN+rVV10": 4.08, "r²SCAN": 4.09, "PBEsol": 3.56, "LDA": 3.56, "HSE06": 5.25}, "lattice_constants_A": {"r²SCAN+rVV10": [5.267, 5.041, 5.077], "r²SCAN": [5.289, 5.053, 5.093], "PBEsol": [5.259, 5.035, 5.07], "LDA": [5.21, 5.0, 5.028], "HSE06": [5.279, 5.039, 5.081]}, "what_explains_them_in_r²SCAN+rVV10": {"volume_per_cation_site_A3": 33.7, "density_g_per_cm3": 6.77, "by_element": {"In": {"coordination": 6.5, "bond_A": 2.195, "bader_charge_e": 2.03, "mean_born_charge_e": 3.69, "shift_against_O_pm_per_MV_per_cm": 0.87, "shift_against_O_pm_per_percent_of_strain": -1.49}, "Zr": {"coordination": 6.7, "bond_A": 2.144, "bader_charge_e": 2.69, "mean_born_charge_e": 5.38, "shift_against_O_pm_per_MV_per_cm": 0.92, "shift_against_O_pm_per_percent_of_strain": -1.28}, "Ta": {"coordination": 6.5, "bond_A": 2.039, "bader_charge_e": 3.03, "mean_born_charge_e": 6.29, "shift_against_O_pm_per_MV_per_cm": 0.77, "shift_against_O_pm_per_percent_of_strain": -1.05}, "O": {"coordination": 3.3, "bond_A": 2.13, "bader_charge_e": -1.33, "mean_born_charge_e": -2.64}}, "largest_shear_stress_that_the_held_shape_leaves_GPa": 0.4, "anions'_mean_polar_shift_A": 0.283, "effective_polar_frequency_per_cm": 300, "ions'_part_of_the_permittivity_33": {"linear": 21.8, "between fields of ±1 MV/cm": 21.8}, "with_the_ions_clamped": {"e33_C_per_m2": 0.63, "C33_GPa": 424}, "ions'_part_of_e33_C_per_m2": {"linear": -2.47, "between strains of ±0.5%": -2.47}}}, "tetragonal (P4₂/nmc)": {"mean_static_permittivity": {"r²SCAN+rVV10": 55.8, "r²SCAN": 57.6, "PBEsol": 58.8, "LDA": 50.9, "HSE06": 47.9}, "static_permittivity's_principal_values": {"r²SCAN+rVV10": [18.9, 63.5, 84.9], "r²SCAN": [18.5, 55.0, 99.2], "PBEsol": [20.3, 65.6, 90.5], "LDA": [20.0, 52.7, 79.9], "HSE06": [18.4, 52.3, 72.9]}, "mean_optical_permittivity": {"r²SCAN+rVV10": 5.04, "r²SCAN": 4.97, "PBEsol": 5.53, "LDA": 5.54, "HSE06": 4.63}, "Hill_bulk_and_shear_moduli_GPa": {"r²SCAN+rVV10": [169, 55]}, "gap_eV": {"r²SCAN+rVV10": 4.3, "r²SCAN": 4.42, "PBEsol": 3.71, "LDA": 3.65, "HSE06": 5.57}, "lattice_constants_A": {"r²SCAN+rVV10": [5.246, 5.078, 5.085], "r²SCAN": [5.314, 5.085, 5.102], "PBEsol": [5.23, 5.07, 5.08], "LDA": [5.158, 5.034, 5.039], "HSE06": [5.311, 5.069, 5.09]}, "share_of_Hf_and_Zr_with_eight_bonds_of_those_that_vacancies_allow": {"r²SCAN+rVV10": 1.0, "r²SCAN": 0.67, "PBEsol": 0.88, "LDA": 1.0, "HSE06": 0.62}, "what_explains_them_in_r²SCAN+rVV10": {"volume_per_cation_site_A3": 33.86, "density_g_per_cm3": 6.737, "by_element": {"In": {"coordination": 5.9, "bond_A": 2.171, "bader_charge_e": 2.03, "mean_born_charge_e": 3.64, "shift_against_O_pm_per_MV_per_cm": 3.41}, "Zr": {"coordination": 6.4, "bond_A": 2.141, "bader_charge_e": 2.7, "mean_born_charge_e": 5.43, "shift_against_O_pm_per_MV_per_cm": 4.19}, "Ta": {"coordination": 5.4, "bond_A": 1.984, "bader_charge_e": 3.02, "mean_born_charge_e": 6.18, "shift_against_O_pm_per_MV_per_cm": 2.36}, "O": {"coordination": 3.1, "bond_A": 2.118, "bader_charge_e": -1.33, "mean_born_charge_e": -2.65}}, "largest_shear_stress_that_the_held_shape_leaves_GPa": 0.5, "anions'_mean_tetragonal_shift_along_a_b_c_A": [0.31, 0.06, 0.03], "effective_polar_frequency_per_cm": 189, "ions'_part_of_the_permittivity_33": {"linear": 76.8, "between fields of ±1 MV/cm": 88.4}}}, "monoclinic (P2₁/c)": {"mean_static_permittivity": {"r²SCAN+rVV10": 20.2, "r²SCAN": 20.6, "PBEsol": 21.2, "LDA": 20.0, "HSE06": 19.9}, "static_permittivity's_principal_values": {"r²SCAN+rVV10": [16.3, 21.6, 22.8], "r²SCAN": [16.6, 21.8, 23.4], "PBEsol": [17.1, 22.4, 24.0], "LDA": [16.2, 21.3, 22.7], "HSE06": [16.3, 20.8, 22.6]}, "mean_optical_permittivity": {"r²SCAN+rVV10": 4.92, "r²SCAN": 4.87, "PBEsol": 5.35, "LDA": 5.36, "HSE06": 4.53}, "Hill_bulk_and_shear_moduli_GPa": {"r²SCAN+rVV10": [158, 87]}, "gap_eV": {"r²SCAN+rVV10": 3.83, "r²SCAN": 3.81, "PBEsol": 3.28, "LDA": 3.29, "HSE06": 4.95}, "lattice_constants_A": {"r²SCAN+rVV10": [5.273, 5.11, 5.216], "r²SCAN": [5.327, 5.139, 5.203], "PBEsol": [5.289, 5.115, 5.198], "LDA": [5.225, 5.069, 5.17], "HSE06": [5.327, 5.137, 5.175]}, "what_explains_them_in_r²SCAN+rVV10": {"angles_deg": [90.0, 90.0, 98.8], "volume_per_cation_site_A3": 34.72, "density_g_per_cm3": 6.57, "by_element": {"In": {"coordination": 6.5, "bond_A": 2.188, "bader_charge_e": 2.03, "mean_born_charge_e": 3.67, "shift_against_O_pm_per_MV_per_cm": 0.62}, "Zr": {"coordination": 6.7, "bond_A": 2.14, "bader_charge_e": 2.68, "mean_born_charge_e": 5.31, "shift_against_O_pm_per_MV_per_cm": 0.6}, "Ta": {"coordination": 6.5, "bond_A": 2.042, "bader_charge_e": 3.03, "mean_born_charge_e": 6.29, "shift_against_O_pm_per_MV_per_cm": 0.58}, "O": {"coordination": 3.4, "bond_A": 2.13, "bader_charge_e": -1.32, "mean_born_charge_e": -2.61}}, "largest_shear_stress_that_the_held_shape_leaves_GPa": 0.4, "effective_polar_frequency_per_cm": 340, "ions'_part_of_the_permittivity_33": {"linear": 16.5, "between fields of ±1 MV/cm": 16.5}}}}, "changes": {"from": "ZrO2, stress-free", "the polar phase's mean static permittivity": {"r²SCAN+rVV10": 0.2, "r²SCAN": 0.5, "PBEsol": 0.3, "LDA": 0.2, "HSE06": 0.8, "methods_agree_on_the_sign": "too close to tell"}, "the polar phase's e33, in C/m²": {"r²SCAN+rVV10": -0.17, "r²SCAN": -0.32, "PBEsol": -0.17, "LDA": -0.09, "HSE06": -0.42, "methods_agree_on_the_sign": "yes"}, "the polar phase's d33 with its plane clamped, in pm/V": {"r²SCAN+rVV10": -0.68, "r²SCAN": -1.11, "PBEsol": -0.72, "LDA": -0.47, "HSE06": -1.42, "methods_agree_on_the_sign": "yes"}, "the tetragonal phase's mean static permittivity": {"r²SCAN+rVV10": 7.1, "r²SCAN": 0.8, "PBEsol": 7.3, "LDA": 10.7, "HSE06": -4.4, "methods_agree_on_the_sign": "no"}, "the monoclinic phase's mean static permittivity": {"r²SCAN+rVV10": 0.4, "r²SCAN": 0.5, "PBEsol": 0.6, "LDA": 0.5, "HSE06": 0.7, "methods_agree_on_the_sign": "yes"}}, "r²SCAN+rVV10_structure_of_the_polar_phase": {"cell_A": [[10.534, 0.0, 0.0], [0.0, 10.082, 0.0], [0.0, 0.0, 10.154]], "fractional_positions": {"In": "0.9848 0.9943 0.9955; 0.5128 0.7525 0.7443; 0.4804 0.4966 0.4975; 0.2337 0.2518 0.9960", "Zr": "0.9830 0.9924 0.4998; 0.0126 0.7595 0.7490; 0.0123 0.7609 0.2475; 0.9867 0.4924 0.9993; 0.9861 0.4938 0.4999; 0.0169 0.2576 0.7489; 0.0191 0.2567 0.2492; 0.7630 0.9895 0.7525; 0.7662 0.9917 0.2493; 0.7341 0.7605 0.0014; 0.7318 0.7593 0.5010; 0.7669 0.4928 0.2483; 0.7347 0.2569 0.0023; 0.7359 0.2592 0.4998; 0.4847 0.9888 0.9988; 0.4854 0.9917 0.5044; 0.5157 0.7596 0.2519; 0.4852 0.4917 0.0019; 0.5149 0.2590 0.7508; 0.2650 0.9892 0.7523; 0.2638 0.9932 0.2461; 0.2364 0.7582 0.0017; 0.2352 0.7612 0.5025; 0.2354 0.2586 0.5033", "Ta": "0.7673 0.4901 0.7502; 0.5172 0.2597 0.2511; 0.2674 0.4905 0.7533; 0.2657 0.4900 0.2500", "O": "0.8643 0.8490 0.8710; 0.8823 0.8564 0.6241; 0.8654 0.8574 0.3749; 0.8791 0.8529 0.1266; 0.9317 0.5842 0.8120; 0.8134 0.5888 0.5800; 0.9329 0.5925 0.3223; 0.8163 0.5886 0.0685; 0.8597 0.3607 0.8711; 0.8864 0.3598 0.6255; 0.8651 0.3593 0.3752; 0.8871 0.3573 0.1233; 0.9291 0.0931 0.8110; 0.8137 0.0909 0.5671; 0.9310 0.0924 0.3214; 0.8111 0.0910 0.0715; 0.6183 0.8882 0.8749; 0.6336 0.9006 0.6215; 0.6159 0.8993 0.3731; 0.6316 0.8946 0.1251; 0.6873 0.6426 0.8188; 0.5653 0.6686 0.5566; 0.6835 0.6599 0.3176; 0.5657 0.6589 0.0689; 0.6168 0.3957 0.8751; 0.6461 0.3946 0.6326; 0.6079 0.3879 0.3730; 0.6349 0.3913 0.1279; 0.6788 0.1569 0.8267; 0.5651 0.1653 0.5698; 0.6806 0.1667 0.3130; 0.5610 0.1643 0.0802; 0.3626 0.8572 0.8784; 0.3787 0.8578 0.6240; 0.3659 0.8614 0.3739; 0.3860 0.8512 0.1249; 0.4238 0.5837 0.8224; 0.3081 0.5924 0.5850; 0.4245 0.5897 0.3080; 0.3111 0.5836 0.0766; 0.3626 0.3597 0.8746; 0.3809 0.3592 0.6293; 0.3605 0.3567 0.3675; 0.3936 0.3582 0.1339; 0.4334 0.0913 0.8205; 0.3173 0.0907 0.5682; 0.4374 0.1046 0.3190; 0.3196 0.0822 0.0707; 0.1175 0.8872 0.8742; 0.1315 0.8962 0.6244; 0.1142 0.8891 0.3751; 0.1396 0.8864 0.1288; 0.1830 0.6490 0.8149; 0.0630 0.6647 0.5645; 0.1858 0.6481 0.3156; 0.0626 0.6617 0.0641; 0.1189 0.3999 0.8708; 0.1387 0.4013 0.6280; 0.1211 0.3987 0.3746; 0.1398 0.4031 0.1310; 0.1810 0.1590 0.8073; 0.0632 0.1675 0.5637; 0.1839 0.1577 0.3246; 0.0673 0.1626 0.0772"}}, "notes_on_the_results": {"doubts": ["In r²SCAN and HSE06 the tetragonal cell has distorted with the cell's own period, and only 62 to 67% of the Hf and Zr that could have eight bonds keep them. That can halve its permittivity. The other methods are in a less distorted form."]}, "run_times": ["one phase's search with PET-MAD, and its r²SCAN+rVV10 relaxations in our DFT code, 6 runs (96 atoms): 210 to 602 s each on 8 vCPUs (AMD EPYC).", "r²SCAN+rVV10 relaxations and responses to fields and strains, for 3 phases, in our DFT code (96 atoms): 204 s on one H200.", "the phases relaxed again in r²SCAN, in our DFT code, with steps from PET-MAD (96 atoms): 351 s on 8 vCPUs (AMD EPYC).", "r²SCAN relaxations and responses to fields and strains, for 3 phases, in our DFT code (96 atoms): 121 s on one H200.", "the phases relaxed again in PBEsol, in our DFT code, with steps from PET-MAD (96 atoms): 162 s on 8 vCPUs (AMD EPYC).", "PBEsol relaxations and responses to fields and strains, for 3 phases, in our DFT code (96 atoms): 117 s on one H200.", "the phases relaxed again in LDA, in our DFT code, with steps from PET-MAD (96 atoms): 128 s on 8 vCPUs (AMD EPYC).", "LDA relaxations and responses to fields and strains, for 3 phases, in our DFT code (96 atoms): 91 s on one H200.", "HSE06 relaxations and responses to fields and strains, for 3 phases, in our DFT code (96 atoms): 378 s on one H200."]}